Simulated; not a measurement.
{"formula": "BaCuO2", "space_group": "Cmcm", "property": "surface energy and band edges", "of": {"face": "(1 1 1)", "terminations": ["Ba, with O at 0.12 Å beneath it as cut", "O, with Cu at 0.39 Å beneath it as cut"]}, "method": {"name": "r²SCAN on a slab, with HSE06 for the band edges that are marked so", "program": "dft"}, "notes": ["The cut breaks 15.9 Ba–O (2.74 to 2.93 Å) and 5.3 Cu–O (1.96 Å) bonds per nm², besides 2.7 Cu–Cu (2.38 Å) contacts, for the two new faces together.", "The slab's two sides differ, so its energy and stress are their means, and any pair of numbers is in the order of the terminations.", "The slab is bare and stoichiometric. A learned potential (PET-OMat) chose its cut and starting positions, from which r²SCAN relaxed it, with its middle held.", "The remaining notes are on the crystal's structure and ground state.", "r²SCAN can choose the wrong magnetic order, or give one to a crystal that really has none."], "caution": "Some of these results are doubtful; see the notes after them.", "structure": {"cell": {"a": 5.884, "b": 9.268, "c": 4.752}, "sites": [["Ba", "4c", 0, 0.3487, 0.25], ["Cu", "4a", 0, 0, 0], ["O", "8g", 0.2247, 0.0891, 0.25]], "relaxed_in": "r²SCAN", "starting_structure": "a calculated one from the Alexandria database", "slab": {"atoms": 80, "thickness_A": 17.2, "surface_cell": {"a": 7.26, "b": 10.98, "gamma": 108.8}}}, "values": {"mean_surface_energy_J_per_m2": null, "ionisation_energy_eV": null, "electron_affinity_eV": null}, "ground_state": {"method": "r²SCAN", "program": "dft", "energy_above_hull_meV_per_atom": 21, "magnetic_order": "antiferromagnetic"}, "notes_on_the_results": {"notes": ["The slab, or the cell that it's set against, may not have kept the crystal's state of spins and orbitals, since the slab has under a quarter of that cell's gap. So its figures are unreliable, and none is given as a value.", "The remaining notes are on the crystal's structure and ground state.", "The crystal lies 21 meV per atom above another structure of this formula, one from the Materials Project in space group Cmcm too but with its atoms arranged differently.", "Without a U, the gap in r²SCAN of a compound with moments on an open d shell can be several times too narrow."], "on_the_method": {"known_error": "None applies, since it gives no value."}}, "run_times": {"this_property": ["The learned potential PET-OMat, first guess at the structure, which DFT may not use (16 atoms): 12 s on 4 vCPUs (AMD EPYC).", "The learned potential PET-OMat, screening and relaxations of candidate slabs, 3 runs (at most 96 atoms): from 51 s (1 face) to 9.7 min (12 faces) on 16 vCPUs, summing to 11 min.", "r²SCAN relaxation in a fixed cell, 8 runs (spin-polarised, cell with vacuum): from 30 s (48 atoms, 8 k-points, 4 steps) to 8.6 min (160 atoms, 6 k-points, 6 steps) on 16 vCPUs (AMD EPYC), summing to 22 min.", "r²SCAN single point, 17 runs (spin-polarised): from 14 s (16 atoms, 120 k-points) to 9.3 min (80 atoms, 40 k-points, cell with vacuum) on 16 vCPUs (AMD EPYC), summing to 30 min.", "r²SCAN single point, 3 runs (16 atoms, spin-polarised): from 21 s (42 k-points) to 24 s (60 k-points) on 4 vCPUs (AMD EPYC), summing to 67 s.", "r²SCAN single point with band energies, 4 runs (spin-polarised, cell with vacuum): from 1.9 min (48 atoms, 20 k-points, bands at 28 k-points) to 12 min (160 atoms, 6 k-points, bands at 14 k-points) on 16 vCPUs (AMD EPYC), summing to 21 min.", "r²SCAN single point with band energies (16 atoms, 32 k-points, bands at 1 k-point, spin-polarised): 17 s on 4 vCPUs (AMD EPYC).", "HSE06 single point with band energies (16 atoms, 32 k-points, bands at 3 k-points, spin-polarised): 32 s on 16 vCPUs (AMD EPYC).", "HSE06 single point, 4 runs (spin-polarised, cell with vacuum): from 1.8 min (32 atoms, 9 k-points) to 21 min (96 atoms, 4 k-points) on 16 vCPUs (AMD EPYC), summing to 32 min.", "Together these used 31 vCPU-hours.", "These runs were for 4 cuts of its faces together."]}}